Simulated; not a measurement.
{"formula": "SrNiCuSi", "space_group": "P-6m2", "property": "orbital make-up of the electronic states", "method": {"name": "r²SCAN, with Löwdin's projections of the states", "program": "our DFT code", "known_error": "In our tests on 61 crystals, our DFT code and VASP agreed within 0.05 eV on a centre and 1 point on a share nine times in ten, but another choice of orbitals often changes a share by 10 to 60% of itself, and typically moves a centre by 0.1 eV, or by 0.3 for an early metal's d and 0.7 for a metal's p."}, "notes": ["Our DFT code projects the states on free atoms' orbitals, made orthogonal by Löwdin's method, and our own script averages over energy, so counts and shares are approximate.", "A shell's centre is the mean energy of the middle 80% of its filled states, over all its element's atoms, and its marks are the means around their 10% and 90% points. Its count includes its share of the bonds, so a formally empty shell has one too.", "Energies are from the Fermi level, and states are counted down to −12 eV, or −17 for Si 3p. A shell may have gaps between its marks, so its centre is a mean and needn't be a level. Weight in a distant band can pull a mark far out, and the centre too.", "Densities of states are of both spins, and are converged to about 5%, except beside narrow peaks and in dips. Those at the Fermi level are averaged over about 0.1 eV, so beside a steep edge they take in its tail.", "The rest of the states lies in shells that aren't named, such as most elements' outer s, or in no orbital, as between the atoms. Most metals' empty p shells aren't projected on, so their neighbours' counts and shares take in part of that weight.", "The empty d shell of Sr is projected on for the shares, and not for the counts.", "The d shell of Sr is wide enough to take in part of the neighbours' states, so its weight at the Fermi level can be too high."], "structure": {"cell": {"a": 4.061, "c": 10.578}, "sites": [["Sr", "1a", 0, 0, 0], ["Sr", "1d", "1/3", "2/3", 0.5], ["Ni", "2g", 0, 0, 0.2786], ["Cu", "2h", "1/3", "2/3", 0.213], ["Si", "2i", "2/3", "1/3", 0.2589]], "relaxed_in": "r²SCAN", "starting_structure": "a calculated one from the Open Quantum Materials Database"}, "values": {"filled_shells": {"Ni 3d": {"electrons_per_atom": 9.0, "centre_eV": -1.91, "lower_mark_eV": -3.6, "upper_mark_eV": -1.0}, "Cu 3d": {"electrons_per_atom": 9.7, "centre_eV": -3.63, "lower_mark_eV": -4.6, "upper_mark_eV": -2.2}, "Si 3p": {"electrons_per_atom": 3.7, "centre_eV": -3.34, "lower_mark_eV": -5.8, "upper_mark_eV": -0.6}}, "states_at_the_fermi_level_per_eV_per_atom": 0.45, "mean_states_per_eV_per_atom_in_ranges_from_the_fermi_level": {"−1.5 to 0 eV": 0.66, "−0.3 to 0 eV": 0.43, "0 to 0.3 eV": 0.45, "0 to 1.5 eV": 0.45}, "shares_at_the_fermi_level_percent": {"Ni 3d": 32, "Si 3p": 26, "Sr 4d": 20, "Cu 3d": 6, "the rest": 15}, "states_at_the_fermi_level_per_eV_per_atom_of_its_element": {"Sr 4d": 0.37, "Ni 3d": 0.58, "Cu 3d": 0.11, "Si 3p": 0.48}}, "ground_state": {"method": "r²SCAN", "program": "our DFT code", "energy_above_hull_meV_per_atom": 7, "magnetic_order": "none"}, "notes_on_the_results": {"notes": ["Within 1.5 eV of the Fermi level the density of states, per eV and atom and averaged over about 0.1 eV, is highest (2.08) at the lower end of that range. Within 1.5 eV of the Fermi level it is lowest (0.34) at +1.35 eV."]}, "run_times": {"this_property": ["Our DFT code, r²SCAN single point with density of states, 2 runs (8 atoms, 400 k-points, 2,527-point k-mesh for the density of states): 56 to 63 s each on 4 vCPUs (AMD EPYC).", "Of these, the runs added for the analysis of the shells (methods run: r²SCAN) used 4.2 vCPU-minutes.", "Of these, the runs added for the analysis of the Fermi level (methods run: r²SCAN) used 3.7 vCPU-minutes.", "A calculation may also rest on runs that weren't added for it."]}}